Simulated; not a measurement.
{"formula": "Ti2WRh9", "space_group": "P4/mmm", "property": "plasma frequency and Fermi velocity", "method": {"name": "r²SCAN", "program": "The DFT code and BoltzTraP2 26.3.1", "known_error": "In our tests on 28 metals, its plasma frequencies missed the measured ones by 13% in the median and were mostly too high, most of all in the magnets Fe and FeSn, at 1.7 and 2.6 times the measured."}, "notes": ["BoltzTraP2 interpolated the bands from 1944 irreducible k-points. The sums over the Fermi surface are at 300 K, without spin–orbit coupling. The plasma frequency is Drude's, unscreened. All electrons are taken to have one mean free path λ, which isn't calculated. Correlations that make electrons heavier are left out."], "structure": {"cell": {"a": 3.825, "c": 11.475}, "sites": [["Ti", "2g", 0, 0, 0.3377], ["W", "1a", 0, 0, 0], ["Rh", "1c", 0.5, 0.5, 0], ["Rh", "2e", 0, 0.5, 0.5], ["Rh", "2h", 0.5, 0.5, 0.3323], ["Rh", "4i", 0, 0.5, 0.1638]], "relaxed_in": "r²SCAN", "starting_structure": "a calculated one from the Alexandria database"}, "values": {"plasma_frequency_eV": 5.35, "rms_fermi_velocity_1e5_m_per_s": 5.33, "resistivity_times_mean_free_path_1e-16_ohm_m2": 9.65, "lowest_plasma_frequency_eV": 5.07, "highest_plasma_frequency_eV": 5.48, "resistivity_times_mean_free_path_along_best_axis_1e-16_ohm_m2": 8.97, "resistivity_times_mean_free_path_along_worst_axis_1e-16_ohm_m2": 11.4}, "ground_state": {"method": "r²SCAN", "program": "dft", "energy_above_hull_meV_per_atom": 0, "magnetic_order": "none"}, "notes_on_the_results": {"notes": ["The plasma frequency is 5.48 eV in the ab plane and 5.07 along c, with a root mean square of 5.35. On their own k-mesh, these sums have 0.54 states per eV and atom at the Fermi level.", "The resistivity times λ is 8.97 × 10⁻¹⁶ Ω m² in the ab plane and 11.4 along c, with a harmonic mean of 9.65."]}, "run_times": {"this_property": ["r²SCAN single point with band energies (12 atoms, 256 k-points, bands at 56 k-points): 30 s on 4 vCPUs (Intel Xeon).", "r²SCAN single point with band energies, 10 runs (12 atoms, 256 k-points): from 14 s (bands at 648 k-points) to 33 s (bands at 320 k-points) on 16 vCPUs, summing to 4.5 min.", "BoltzTraP2, band interpolation and Boltzmann transport, 5 runs (12 atoms, 13 bands): from 7 s (56 irreducible k-points) to 37 s (1,944 irreducible k-points) on 4 vCPUs (AMD EPYC), summing to 71 s.", "Together these used 78 vCPU-minutes."]}}